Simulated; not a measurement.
{"formula": "In2TiO5", "space_group": "Cmcm", "property": "lattice thermal conductivity", "of": {"temperature_K": 600}, "method": {"name": "the phonons' Boltzmann equation with three-phonon, four-phonon and isotope scattering, and wave-like tunnelling between branches, on forces from r²SCAN", "program": "The DFT code, phono3py 4.13 and FourPhonon 1.3, with our own scripts for the force constants", "known_error": "In our tests near 300 K, some in PBEsol, crystals that were too anharmonic for this method or had imaginary modes came out at 0.3 to 4 times the measured value."}, "notes": ["The crystal is taken as perfectly ordered, and any mixing of its elements on one kind of site, as in a solid solution, would usually lower the conductivity, and greatly if their masses differ widely.", "An element's sites are numbered in the order in which the structure lists them.", "Wavevectors q are in the reciprocal axes of the conventional cell. After ≡ comes the shortest equivalent one.", "The remaining notes are on the crystal's structure and ground state.", "In a wide-gap oxide of Ti, V, Nb, Ta, Mo or W, the gap in r²SCAN is typically 0 to 15% below the measured edge of absorption, by our tests."], "caution": "Some of these results are doubtful; see the notes after them.", "values": {"conductivity_W_per_m_K": null}, "structure": {"cell": {"a": 3.903, "b": 10.607, "c": 10.314}, "sites": [["In", "8f", 0, 0.1411, 0.0684], ["Ti", "4c", 0, 0.829, 0.25], ["O", "4c", 0, 0.2719, 0.25], ["O", "8f", 0, 0.05, 0.6221], ["O", "8f", 0, 0.2974, 0.5892]], "relaxed_in": "r²SCAN", "starting_structure": "a calculated one from the Open Quantum Materials Database"}, "ground_state": {"method": "r²SCAN", "program": "dft", "energy_above_hull_meV_per_atom": 66, "magnetic_order": "none"}, "notes_on_the_results": {"notes": ["The conductivity isn't settled, since at 600 K the calculated widths of its phonons are on average 8.8% of their frequencies, and we trust this perturbation theory only up to 8%. The fitted force constants give no imaginary phonon.", "The solution itself came to 2.93 W/(m K), as a mean over directions. That and the figures below may be far off, and count as no values. In our tests, crystals that were too anharmonic mostly came out at 0.4 to 0.9 times their measured conductivities, but CuI at 4 times. The force constants were fitted to the forces in 86 randomly displaced supercells, with Born charges found by perturbation theory with r²SCAN.", "By direction, the solution came to 2.72 W/(m K) along a, 2.46 along b and 3.61 along c.", "The heat capacity is 2.89 MJ/(m³ K). In displacements as large as classical thermal motion's, the cubic forces are 22% of the harmonic ones. The strongest bonds set that figure, which says little of a loosely held atom. Over all the modes, most of which carry little heat, the phonons' widths are on average 8.8% of their frequencies. Four-phonon collisions make 16% of the scattering of those that carry the heat.", "Half of the heat is carried by phonons below 56 cm⁻¹, and nine tenths below 229, in a spectrum that reaches 822. Half is carried by free paths of over 19 nm, in modes that hold 0.42% of the heat capacity. Half is carried by phonons that are faster than 3.1 km/s, and half by those that live longer than 4.4 ps. These medians follow whichever modes still carry the heat, so more scattering can raise them.", "By frequency, in steps of 50 cm⁻¹ from zero, the shares of the heat are 45, 30, 8, 5, 3, 2, 1, 1 and 1%, with 5% above 450. By branch, counted from the lowest at each wavevector, the first 6 carry 25, 27, 18, 4, 5 and 1%, and the other 42 together 21%.", "These are the 8 modes with the largest shares of the heat on this mesh of 550 wavevectors, each with its number of equivalent wavevectors, its frequency, speed and lifetime, and their joint share: branch 2 at q = (0, 0, 1/5), ×2, 23 cm⁻¹, 3.5 km/s, 99 ps, 6.6%; branch 1 at q = (0, 1/5, 1/5), ×4, 27 cm⁻¹, 3.2 km/s, 52 ps, 5.0%; branch 3 at q = (0, 1/5, 0), ×2, 45 cm⁻¹, 7.0 km/s, 14 ps, 3.6%; branch 2 at q = (0, 1/5, 1/5), ×4, 35 cm⁻¹, 3.7 km/s, 23 ps, 2.9%; branch 1 at q = (0, 1/5, 0), ×2, 14 cm⁻¹, 2.1 km/s, 130 ps, 2.9%; branch 2 at q = (1/11, 1/5, 1/5), ×8, 41 cm⁻¹, 3.4 km/s, 12 ps, 2.5%; branch 1 at q = (1/11, 0, 0), ×2, 17 cm⁻¹, 2.4 km/s, 52 ps, 2.1%; branch 3 at q = (1/11, 1/5, 1/5), ×8, 76 cm⁻¹, 5.6 km/s, 3.4 ps, 2.0%. The modes nearest Γ also stand for the longer waves that the mesh misses, so their shares, and those of the lowest frequencies, depend on the mesh. The four-phonon rates are sampled at random, so the lifetime and share of a mode that is scattered mostly that way can be far off.", "It would be 15% higher without four-phonon scattering, the same with one isotope of each element, and the same by relaxation times, which treat every collision as resisting the flow. Tunnelling between modes gives 24% of it, or 0.69 W/(m K), which is left out of the shares of the heat above. Our own correction for the longest sound waves, which phono3py's mesh samples poorly, gives 12% of the conductivity. In grains of 100 nm, whose walls scatter every phonon, it is 2.30 W/(m K), or 78% as much. That includes 0.69 W/(m K) of tunnelling, which was calculated again with the walls' scattering added to the modes' widths. Of the heat in those grains, tunnelling aside, half is carried below 74 cm⁻¹ and nine tenths below 317, and the lowest three branches carry 58%. With tunnelling, the conductivity within such a grain is 2.38 W/(m K) along a, 1.86 along b and 2.65 along c. Tunnelling isn't calculated again for the mean values without four-phonon scattering and with one isotope of each element, but is held at 0.69 W/(m K).", "By the fitted force constants, the lowest optical mode at Γ is 90 cm⁻¹, moving the atoms mostly along b, with 74% of its kinetic energy on In and 26% on O (15% on O3 and 10% on O2); and the lowest mode of the waves that double the cell, at the zone-boundary point q = (1, 0, 0) ≡ (0, 1, 0), is 45 cm⁻¹, moving the atoms mostly along a, with 70% of its kinetic energy on In, 17% on O and 14% on Ti. A mode can be low because its atoms are heavy, so these shares needn't show which atom is held most loosely.", "At 600 K its phonons are strongly damped. Heat then also shifts their frequencies, which is left out, and can change the value by a third or more.", "A separate calculation of its harmonic spectrum, by frozen waves, found no imaginary mode at its own wavevectors.", "The remaining notes are on the crystal's structure and ground state.", "Another structure of this formula, one from the Materials Project in space group Pnma, lies 65 meV per atom below the crystal."]}, "run_times": {"this_property": ["Drawing of randomly displaced supercells: 2 s on 4 vCPUs (AMD EPYC).", "r²SCAN single point, 16 runs: from 17 s to 24 s (both of those: 80 atoms, 2 k-points) on 4 vCPUs (AMD EPYC), summing to 5.3 min.", "r²SCAN single point, 74 runs: from 7 s (48 atoms, 12 k-points) to 24 s (80 atoms, 2×2×2 k-mesh) on 16 vCPUs (AMD EPYC), summing to 15 min.", "r²SCAN DFPT permittivity and Born charges with their ground state (16 atoms, 48 k-points, further k-points of its own for the field's response): 13 s on 16 vCPUs (AMD EPYC).", "phono3py and FourPhonon, phonon Boltzmann transport with three-phonon scattering and randomly sampled four-phonon processes, after a fit of force constants to given forces (16 atoms, 550 three-phonon q-points): 12 min on 16 vCPUs (AMD EPYC).", "Together these used 7.8 vCPU-hours."]}}